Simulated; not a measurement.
{"formula": "Na2MnO2", "space_group": "C2/c", "property": "Bader charges", "method": {"name": "r²SCAN+U (U = 1.7 eV on Mn), with Bader's analysis of the density", "program": "our DFT code", "known_error": "In our tests on over 100 crystals, our DFT code's and VASP's mean charges of an element differed by 0.01 e in the median, and by about 0.3 e at most, in perchlorates, where our DFT code's match a calculation with all the electrons."}, "notes": ["A Bader charge is not an oxidation state: in a salt it's usually smaller, and in an alloy it also counts how the atoms share the space.", "Our own script averages the atoms' charges, and gives any maximum of the density on a bond between two like atoms of a non-metal or metalloid to those atoms.", "The remaining notes are on the crystal's structure and ground state.", "In our tests on oxides of divalent Mn or Ni, the gap in r²SCAN with a U was mostly too narrow, by up to 1.8 eV.", "r²SCAN+U can choose the wrong magnetic order, or give one to a crystal that really has none."], "structure": {"cell": {"a": 12.446, "b": 11.942, "c": 6.082, "beta": 118.1}, "sites": [["Na", "4e", 0, 0.0621, 0.25], ["Na", "4e", 0, 0.8049, 0.25], ["Na", "8f", 0.1037, 0.4263, 0.7281], ["Na", "8f", 0.1987, 0.2045, 0.2605], ["Mn", "4e", 0, 0.3191, 0.25], ["Mn", "8f", 0.2114, 0.0789, 0.743], ["O", "8f", 0.1021, 0.3855, 0.0981], ["O", "8f", 0.1138, 0.2142, 0.533], ["O", "8f", 0.1615, 0.0574, 0.0146]], "relaxed_in": "r²SCAN+U (U = 1.7 eV on Mn)", "starting_structure": "a calculated one from the Materials Project"}, "values": {"mean_charges_e": {"Na": 0.84, "Mn": 1.33, "O": -1.51}, "mean_basin_volumes_Å3": {"Na": 8.6, "Mn": 13.1, "O": 18.1}}, "ground_state": {"method": "r²SCAN+U", "program": "our DFT code", "energy_above_hull_meV_per_atom": 0, "magnetic_order": "antiferromagnetic"}, "run_times": {"this_property": ["Our DFT code, r²SCAN+U single point with Bader charges (60 atoms, 54 k-points, spin-polarised): 3.0 min on 16 vCPUs (AMD EPYC)."]}}